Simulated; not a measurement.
{"material": "amorphous SiO₂/largely crystalline HfO₂ with an oxide layer of 50% Nb and 50% Tm, at 10.9×10¹⁴ cations/cm²", "family": "thinner and thicker dipole layers between amorphous silica and largely crystalline hafnia", "design": {"dopant": "Nb", "codopant": "Tm", "share": 50, "cations": 12}, "added_cations_1e14_per_cm2": {"Nb": 5.44, "Tm": 5.44}, "method": "Learned potentials made this structure. NEP89 quenched the two films, and PET-MAD relaxed them, and then, with every mass set to 25 u, melted the middle of the stack at 5000 K, held it at 3200 K for 4.5 ps, cooled it to 1400 K in 9 ps and then to 100 K, and relaxed it. r²SCAN in our DFT code at 500 eV (PAW, Γ point, dipole correction) then relaxed it for up to 12 steps, towards 0.12 eV/Å. Atoms tagged 0 stayed where the potentials put them, and those tagged 2 moved as one body. The undoped stacks' and crystalline oxides' values were calculated beforehand in our DFT code, with the same PAW files. A threshold shift is the vacuum step of a blank, which is the same stack with a layer of HfO₂, less this stack's. The learned potential is poor for open 4f shells, so it melted Lu in place of Tm, and only the DFT relaxation tells the two apart. There Tm is trivalent, with its 4f electrons held in the core, so their levels are left out of the gap. The blank's layer has as many cations as this one. What HSE06 adds to the blank is taken from a blank with eight. No cell was tested for whether bonds still join the silica to the hafnia.", "check_against_measurements": "At this dose the method failed its check. With La, Al and Y, mean shifts from the blank were 0.37 V off, where predicting no shift gives 0.29, though the three came out in the measured order. From the stack with no layer, which wasn't the check's zero, they were 0.20 V off. The measured values were interpolated or scaled from other doses, and the other elements and quantities are unchecked at this one. No measured shift was compared for Nb. No measured shift was compared for Tm.", "limits": "There is no silicon channel, gate metal or fixed charge, and the layer was put at the interface by hand. The potentials have no explicit long-range electrostatics. PET-MAD's energies favour large dipoles more than r²SCAN's do, so it probably exaggerates differences between layers. The slab's free faces can set its gap. The melt's height is fixed by an assumed volume for each oxide, which the added thickness mostly repeats.", "note": "This is one small glass. Its step scatters from glass to glass by 0.6 to 1.2 V, depending on the layer, so only the mean of many is a prediction. A state's shares are as our DFT code divides it among the atoms, and another division would give other shares.", "caution": "Some of these results are doubtful; see the notes after them.", "zero_of_the_shifts": "The blank only adds HfO₂ to HfO₂, which should shift nothing, yet its vacuum step lies 0.41 ± 0.05 V from that of the stack with no layer, for an unknown cause. So the zero of these shifts is unsure by about that much, and those from the blank were mostly more negative than the measured ones. This layer's mean shift is negative from the blank and positive from the stack with no layer, so the calculation doesn't show which way it moves a threshold.", "threshold_shift_of_all_cells_V": {"mean": -0.107, "standard_error": 0.078, "cells": 128, "mean_from_the_stack_with_no_layer": 0.303}, "r2SCAN": {"vacuum_step_hafnia_less_silica_eV": -1.55, "slab_gap_eV": 2.987, "highest_filled_state_shares": {"O": 0.95, "Si": 0.02, "Hf": 0.01, "Tm": 0.02, "Nb": 0.0}, "lowest_empty_state_shares": {"O": 0.32, "Si": 0.0, "Hf": 0.07, "Tm": 0.0, "Nb": 0.6}, "threshold_shift_V": -0.474, "largest_force_left_eV_per_angstrom": 0.092, "dopants": {"Nb": {"effective_coordination_number": 4.5, "oxygen_bond_angstrom": 1.913, "share_of_its_oxygens_on_Si": 0.26, "share_of_its_oxygens_on_Hf": 0.44}, "Tm": {"effective_coordination_number": 5.47, "oxygen_bond_angstrom": 2.208, "share_of_its_oxygens_on_Si": 0.52, "share_of_its_oxygens_on_Hf": 0.31}}, "Si_O_Si_bridges": 38, "oxygens_on_one_Si": 20, "O_O_bonds": 0}, "structure_from_the_learned_potentials": {"cell_angstrom": [10.5, 10.5, 31.0], "elements": "O Si Si Si O O O Si O O O O O O O Si O O Si Si O O Si O O Si O O Si O Si O Si O Si O O O Si O O O O O Si Si O O O Si O O O O Si O O Si O O O O O Si O Si O Si Si Si O O O O O Hf O Hf O O Hf Hf Hf Hf Hf O O O Hf O O O O Hf O Hf O O O O O O O O O O O O O Hf O Hf Hf O Hf Hf O O O O Hf Hf O O O Hf O O Hf O Hf Hf Hf O O O Hf O O O O Hf O O O Tm O Nb O O O O O Tm O O Nb Nb O Tm O O Nb O O O Tm Tm O Nb O O Nb O O O O O Tm O", "tags": "111010100110101011000100100011101000011111101111011010101000010100111010111121111111212121222221221212221222122122211111211122211122221122122121111111111111111111111111111111111111", "positions_angstrom": [[10.362, 6.287, 10.938], [7.608, 9.323, 10.32], [7.966, 8.824, 15.186], [6.634, 8.382, 7.496], [3.15, 10.273, 11.628], [3.826, 2.789, 8.811], [8.813, 8.269, 10.392], [9.465, 2.589, 8.264], [0.504, 2.255, 7.8], [0.013, 6.917, 15.735], [5.951, 6.519, 10.845], [0.215, 10.23, 7.757], [6.556, 9.005, 11.53], [9.564, 5.928, 6.076], [8.233, 0.314, 10.461], [0.152, 10.073, 6.122], [1.95, 4.954, 15.72], [3.885, 5.337, 9.554], [8.408, 1.641, 5.827], [4.251, 2.934, 7.271], [5.741, 6.997, 7.498], [0.937, 8.606, 10.198], [5.97, 5.375, 7.419], [7.142, 5.053, 6.355], [3.138, 5.411, 19.93], [5.689, 0.572, 6.089], [8.088, 7.968, 6.953], [10.138, 7.206, 8.387], [8.52, 1.764, 11.183], [8.473, 10.326, 15.72], [5.432, 5.259, 10.067], [8.391, 1.663, 7.462], [3.43, 3.813, 9.998], [6.766, 9.087, 8.938], [2.854, 0.858, 6.135], [1.548, 0.157, 5.463], [4.211, 0.313, 5.419], [1.181, 0.829, 9.972], [10.225, 7.571, 9.963], [7.12, 2.591, 11.215], [6.441, 4.347, 13.077], [6.435, 9.189, 14.797], [4.947, 3.85, 11.01], [4.683, 4.481, 6.972], [7.313, 5.581, 13.767], [3.064, 8.124, 13.408], [3.372, 9.307, 14.489], [9.305, 2.54, 9.878], [3.076, 2.492, 6.21], [5.96, 3.096, 12.186], [4.3, 7.91, 12.388], [6.43, 4.784, 8.855], [8.842, 5.468, 13.361], [9.149, 4.119, 7.867], [2.443, 5.22, 14.156], [2.651, 0.53, 7.745], [2.92, 6.768, 14.276], [9.586, 7.378, 6.853], [9.504, 0.503, 5.428], [8.792, 3.213, 5.428], [6.974, 1.133, 5.238], [2.067, 3.667, 10.718], [6.045, 9.573, 6.583], [9.813, 1.364, 13.444], [5.433, 1.809, 7.126], [8.686, 4.574, 6.373], [10.001, 1.791, 14.971], [2.605, 9.574, 15.88], [5.845, 7.652, 12.056], [1.196, 0.878, 8.379], [5.405, 2.065, 13.26], [10.424, 8.464, 5.956], [10.284, 5.372, 20.236], [10.204, 2.593, 20.163], [1.438, 2.58, 22.06], [5.01, 6.573, 20.388], [10.204, 1.189, 23.946], [3.215, 3.876, 21.574], [4.833, 7.747, 22.039], [8.527, 10.348, 21.936], [1.306, 1.335, 20.267], [10.191, 3.916, 21.675], [10.239, 9.19, 21.6], [6.782, 9.274, 21.653], [6.704, 4.968, 25.335], [1.218, 10.319, 15.706], [4.955, 8.92, 25.7], [4.982, 2.612, 22.067], [4.955, 7.552, 24.229], [10.308, 7.796, 20.096], [3.2, 3.717, 23.749], [6.704, 6.436, 23.94], [10.207, 3.717, 23.752], [10.203, 4.966, 25.338], [3.202, 1.188, 23.944], [8.524, 1.246, 20.403], [4.951, 3.671, 25.7], [1.456, 8.916, 25.701], [6.767, 7.819, 20.302], [10.203, 6.436, 23.945], [8.604, 1.508, 18.073], [1.456, 3.67, 25.712], [1.453, 0.859, 25.762], [8.454, 0.863, 25.76], [8.281, 0.92, 12.97], [8.45, 6.114, 25.759], [6.711, 3.715, 23.752], [4.955, 0.861, 25.754], [6.84, 0.091, 20.067], [4.954, 2.302, 24.228], [6.711, 8.965, 23.746], [10.122, 0.571, 16.652], [1.453, 7.551, 24.226], [1.453, 6.113, 25.759], [8.454, 7.553, 24.227], [8.437, 6.54, 20.424], [4.452, 5.181, 16.934], [7.179, 4.156, 17.625], [8.646, 6.432, 18.369], [1.465, 7.752, 22.03], [10.204, 10.213, 25.332], [3.693, 8.818, 18.343], [10.168, 0.06, 20.06], [3.542, 2.456, 16.016], [3.206, 6.437, 23.944], [6.706, 10.217, 25.331], [10.206, 8.966, 23.745], [5.048, 1.881, 18.253], [6.692, 3.957, 21.576], [3.11, 2.43, 20.09], [1.453, 2.304, 24.236], [8.456, 2.306, 24.233], [3.203, 10.213, 25.331], [8.459, 3.671, 25.71], [8.406, 5.065, 21.843], [4.963, 10.264, 21.914], [3.203, 4.966, 25.336], [6.708, 1.188, 23.941], [6.896, 2.657, 19.968], [4.956, 6.113, 25.762], [8.457, 8.92, 25.702], [3.258, 9.221, 21.639], [3.203, 8.965, 23.744], [1.559, 10.344, 21.691], [4.91, 5.055, 21.769], [5.139, 3.77, 15.107], [3.49, 10.336, 19.712], [1.464, 10.021, 11.426], [1.584, 8.322, 12.761], [2.284, 3.628, 18.008], [2.559, 8.218, 16.831], [5.082, 7.429, 18.362], [10.12, 9.216, 17.561], [0.257, 4.324, 11.517], [8.918, 8.423, 13.966], [1.538, 5.113, 21.858], [1.377, 6.458, 20.448], [10.017, 7.405, 17.391], [3.666, 4.308, 13.762], [10.333, 7.029, 13.529], [8.57, 7.825, 22.08], [8.054, 7.762, 16.428], [6.949, 2.423, 17.791], [6.758, 5.366, 15.288], [6.614, 6.944, 13.253], [3.019, 7.88, 20.036], [6.677, 0.673, 14.376], [6.702, 6.256, 17.267], [6.479, 2.113, 15.966], [3.195, 1.865, 17.643], [8.443, 2.55, 22.064], [1.39, 1.19, 18.125], [2.644, 5.272, 17.397], [1.128, 5.128, 13.234], [0.44, 0.384, 12.836], [6.647, 5.389, 19.994], [9.716, 2.539, 12.221], [3.606, 10.422, 16.931], [5.049, 1.278, 20.396], [1.252, 6.437, 18.302]]}, "structure_after_r2SCAN": {"cell_angstrom": [10.5, 10.5, 31.0], "elements": "O Si Si Si O O O Si O O O O O O O Si O O Si Si O O Si O O Si O O Si O Si O Si O Si O O O Si O O O O O Si Si O O O Si O O O O Si O O Si O O O O O Si O Si O Si Si Si O O O O O Hf O Hf O O Hf Hf Hf Hf Hf O O O Hf O O O O Hf O Hf O O O O O O O O O O O O O Hf O Hf Hf O Hf Hf O O O O Hf Hf O O O Hf O O Hf O Hf Hf Hf O O O Hf O O O O Hf O O O Tm O Nb O O O O O Tm O O Nb Nb O Tm O O Nb O O O Tm Tm O Nb O O Nb O O O O O Tm O", "tags": "111010100110101011000100100011101000011111101111011010101000010100111010111121111111212121222221221212221222122122211111211122211122221122122121111111111111111111111111111111111111", "positions_angstrom": [[10.5, 6.328, 10.946], [7.66, 9.284, 10.291], [8.107, 8.635, 15.145], [6.634, 8.382, 7.496], [3.273, 10.267, 11.515], [3.826, 2.789, 8.811], [8.849, 8.215, 10.386], [9.465, 2.589, 8.264], [0.504, 2.255, 7.8], [0.201, 6.729, 15.592], [6.054, 6.488, 10.772], [0.215, 10.23, 7.757], [6.655, 8.968, 11.554], [9.564, 5.928, 6.076], [8.329, 0.252, 10.383], [0.152, 10.073, 6.122], [2.141, 4.792, 15.623], [3.892, 5.333, 9.596], [8.408, 1.641, 5.827], [4.251, 2.934, 7.271], [5.741, 6.997, 7.498], [0.989, 8.63, 10.12], [5.97, 5.375, 7.419], [7.142, 5.053, 6.355], [3.405, 5.1, 19.693], [5.689, 0.572, 6.089], [8.088, 7.968, 6.953], [10.138, 7.206, 8.387], [8.575, 1.677, 11.149], [8.632, 10.142, 15.592], [5.444, 5.228, 10.067], [8.391, 1.663, 7.462], [3.428, 3.802, 10.001], [6.766, 9.087, 8.938], [2.854, 0.858, 6.135], [1.548, 0.157, 5.463], [4.211, 0.313, 5.419], [1.196, 0.843, 9.97], [10.285, 7.58, 9.946], [7.139, 2.444, 11.122], [6.576, 4.221, 12.946], [6.55, 8.956, 14.829], [4.979, 3.793, 10.974], [4.683, 4.481, 6.972], [7.478, 5.444, 13.603], [3.173, 8.023, 13.287], [3.569, 9.182, 14.357], [9.332, 2.543, 9.878], [3.076, 2.492, 6.21], [6.003, 2.986, 12.092], [4.4, 7.804, 12.273], [6.43, 4.784, 8.855], [8.986, 5.337, 13.095], [9.149, 4.119, 7.867], [2.566, 5.092, 14.052], [2.651, 0.53, 7.745], [2.946, 6.673, 14.139], [9.586, 7.378, 6.853], [9.504, 0.503, 5.428], [8.792, 3.213, 5.428], [6.974, 1.133, 5.238], [2.054, 3.649, 10.696], [6.045, 9.573, 6.583], [9.886, 1.249, 13.383], [5.433, 1.809, 7.126], [8.686, 4.574, 6.373], [10.106, 1.668, 14.905], [2.782, 9.422, 15.745], [5.958, 7.573, 12.008], [1.196, 0.878, 8.379], [5.465, 1.966, 13.182], [10.424, 8.464, 5.956], [10.564, 5.037, 20.038], [10.506, 2.251, 19.961], [1.75, 2.211, 21.845], [5.283, 6.246, 20.162], [10.496, 0.809, 23.722], [3.499, 3.538, 21.35], [5.112, 7.389, 21.813], [8.801, 9.993, 21.717], [1.601, 0.966, 20.087], [10.482, 3.563, 21.452], [10.507, 8.847, 21.388], [7.067, 8.92, 21.424], [6.996, 4.588, 25.11], [1.403, 10.162, 15.529], [5.248, 8.54, 25.475], [5.263, 2.26, 21.852], [5.248, 7.172, 24.004], [10.565, 7.474, 19.871], [3.492, 3.337, 23.525], [6.996, 6.055, 23.716], [10.5, 3.337, 23.528], [10.496, 4.586, 25.113], [3.494, 0.808, 23.719], [8.803, 0.909, 20.182], [5.244, 3.29, 25.475], [1.749, 8.536, 25.476], [7.055, 7.477, 20.067], [10.495, 6.056, 23.72], [8.86, 1.242, 17.921], [1.748, 3.29, 25.487], [1.746, 0.479, 25.537], [8.746, 0.483, 25.536], [8.359, 0.784, 12.884], [8.743, 5.734, 25.534], [7.003, 3.335, 23.527], [5.247, 0.481, 25.529], [7.125, -0.258, 19.848], [5.247, 1.922, 24.004], [7.004, 8.585, 23.521], [10.297, 0.36, 16.504], [1.746, 7.171, 24.002], [1.745, 5.733, 25.534], [8.747, 7.173, 24.002], [8.718, 6.179, 20.216], [4.685, 4.915, 16.799], [7.369, 3.859, 17.44], [8.929, 6.089, 18.18], [1.728, 7.376, 21.818], [10.496, 9.833, 25.108], [3.908, 8.556, 18.147], [10.458, -0.271, 19.87], [3.765, 2.269, 15.892], [3.498, 6.057, 23.72], [6.999, 9.836, 25.106], [10.498, 8.586, 23.52], [5.318, 1.568, 18.05], [6.965, 3.61, 21.359], [3.397, 2.14, 19.83], [1.746, 1.924, 24.011], [8.748, 1.926, 24.009], [3.496, 9.833, 25.106], [8.752, 3.291, 25.486], [8.686, 4.694, 21.62], [5.251, 9.905, 21.694], [3.495, 4.585, 25.111], [7.0, 0.807, 23.717], [7.156, 2.324, 19.762], [5.248, 5.733, 25.537], [8.75, 8.54, 25.478], [3.534, 8.88, 21.438], [3.496, 8.585, 23.52], [1.825, 9.974, 21.526], [5.179, 4.71, 21.536], [5.343, 3.608, 14.986], [3.687, 10.043, 19.554], [1.584, 10.005, 11.357], [1.714, 8.292, 12.641], [2.411, 3.36, 17.858], [2.717, 8.049, 16.667], [5.293, 7.166, 18.175], [10.349, 9.0, 17.395], [0.191, 4.279, 11.469], [9.002, 8.212, 13.89], [1.832, 4.749, 21.636], [1.649, 6.134, 20.24], [10.247, 7.187, 17.252], [3.846, 4.25, 13.676], [10.509, 6.934, 13.371], [8.85, 7.462, 21.866], [8.262, 7.589, 16.391], [7.184, 2.126, 17.582], [7.034, 5.184, 15.146], [6.716, 6.806, 13.176], [3.259, 7.579, 19.827], [6.7, 0.419, 14.203], [6.96, 5.998, 17.141], [6.683, 1.888, 15.759], [3.42, 1.654, 17.511], [8.726, 2.188, 21.848], [1.647, 0.902, 17.961], [2.878, 4.996, 17.294], [1.232, 4.977, 13.16], [0.518, 0.289, 12.771], [6.914, 5.058, 19.778], [9.752, 2.439, 12.199], [3.817, 10.222, 16.783], [5.333, 0.93, 20.178], [1.514, 6.202, 18.142]]}, "notes_on_the_results": {"known_limit": "Where our DFT code holds a lanthanide's 4f shell in the core, it uses pslibrary's PAW files with an added f projector. That projector was set by agreement with VASP, so a repeat in VASP isn't wholly independent. "}, "run_times": ["melt and quench of 2 cells with the learned potential PET-MAD, 64 runs (180 atoms): 2,581 to 5,042 s each on 4 vCPUs (AMD EPYC, Intel Xeon).", "r²SCAN relaxation in our DFT code, 128 runs (180 atoms): 157 to 736 s each on 16 vCPUs (AMD EPYC, Intel Xeon).", "HSE06 single point in our DFT code, 4 runs (180 atoms): 952 to 1,019 s each on 16 vCPUs (AMD EPYC)."]}